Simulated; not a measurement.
{"formula": "RbBeCrS3", "space_group": "Cmcm", "property": "refractive index and optical absorption", "method": {"name": "r²SCAN by independent particles, moved to HSE06's gap, without excitons, local fields, phonons or spin–orbit coupling", "program": "dft", "known_error": "We have no test on magnets, and in our tests on 54 other crystals with direct gaps over 1.2 eV, it missed the refractive index measured below the gap by 3% on average."}, "notes": ["In a magnet one shift for all transitions is crude, and those within an ion's own shell, which colour many such crystals, are missing.", "HSE06 can open a false gap in a magnetic chalcogenide, pnictide or intermetallic compound of V, Cr, Fe, Co or Ni that is really a metal, or make a real gap far too wide: in one of our tests three times the measured one.", "The onsets share the error of HSE06's gap. In our tests on 44 magnetic insulators of 3d metals, HSE06 missed the measured gap, mostly an edge of absorption, by 0.7 eV on average, and was usually too wide.", "The remaining notes are on the crystal's structure and ground state.", "r²SCAN can choose the wrong magnetic order, or give one to a crystal that really has none."], "caution": "The crystal's structure or ground state is in some doubt; see the notes after the results.", "values": {"refractive_index_at_long_wavelengths": 2.36, "electronic_permittivity": 5.56, "refractive_index_at_589_nm": 2.61, "refractive_index_at_589_nm_by_polarisation": {"along a": 2.68, "along b": 2.33, "along c": 2.8}, "birefringence_at_long_wavelengths": 0.236, "birefringence_at_589_nm": 0.471, "abbe_number": null, "onset_of_direct_absorption_at_1_per_μm_eV": 2.44, "onset_above_band_gap_eV": 0.08, "onset_of_direct_absorption_at_10_per_μm_eV": 2.53, "direct_absorption_at_589_nm_per_μm": 0, "efficiency_of_an_ideal_solar_cell_0.5_μm_thick_by_direct_absorption_percent": 13.4}, "structure": {"cell": {"a": 3.576, "b": 14.641, "c": 9.413}, "sites": [["Rb", "4c", 0, 0.2587, 0.25], ["Be", "4c", 0, 0.5344, 0.25], ["Cr", "4a", 0, 0, 0], ["S", "4c", 0, 0.9495, 0.25], ["S", "8f", 0, 0.3942, 0.5595]], "relaxed_in": "r²SCAN", "starting_structure": "a calculated one from the Open Quantum Materials Database"}, "ground_state": {"method": "r²SCAN", "program": "dft", "energy_above_hull_meV_per_atom": 0, "magnetic_order": "antiferromagnetic"}, "notes_on_the_results": {"notes": ["Every transition is moved up by 0.69 eV, which makes the least direct gap 2.41 eV, as in HSE06. The band gap in HSE06 is 2.36 eV, and without phonons nothing is absorbed between the two.", "The transition across r²SCAN's least direct gap, at Γ, is weak: its Kane energy 2|p|²/m is 0.43 eV, as a mean over polarisations (1.3 along a, 0.00 along b and 0.00 along c). The first transition at that point whose mean Kane energy is 1 eV or more lies 0.06 eV higher.", "Some polarisation reaches 1 per μm at 2.41 eV, and at 2.55 eV all of them do, a spread of 0.14 eV. By axis, it is first reached at 2.41 eV along a, 2.55 eV along b and 2.45 eV along c.", "Up to 9 eV, the mean ε₂, smoothed by 0.1 eV, has peaks of 3.3 at 2.7 eV, 4.3 at 3.5 eV and 4.9 at 4.9 eV.", "The mean index rises by 0.5912 from 656 to 486 nm, for an Abbe number of 2.7, which doesn't count, since the crystal absorbs at or near those wavelengths.", "Sunlight (AM1.5G) offers 8.1 mA/cm² above the band gap of 2.36 eV, of which a film 500 nm thick on a mirror, with no reflection at its front, absorbs 7.1. With only the radiative loss of a perfect absorber with that gap, a film's efficiency would be 13.4%.", "The remaining notes are on the crystal's structure and ground state.", "Without a U, the gap in r²SCAN of a compound with moments on an open d shell can be several times too narrow."]}, "run_times": {"this_property": ["HSE06 single point (12 atoms, 48 k-points, spin-polarised): 42 s on 16 vCPUs (Intel Xeon).", "r²SCAN single point with independent-particle optics (12 atoms, 192 k-points, 96-point k-mesh for the optics, 101 bands, k·p interpolation between the k-points, spin-polarised): 30 s on 16 vCPUs (AMD EPYC).", "r²SCAN single point with independent-particle optics (12 atoms, 192 k-points, 1 k-point for the optics, 30 empty bands, spin-polarised): 41 s on 16 vCPUs (Intel Xeon).", "Together these used 30 vCPU-minutes."]}}